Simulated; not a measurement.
{"formula": "C8H10F2N6O3", "space_group": "P-1", "property": "orbital make-up of the electronic states", "method": {"name": "r²SCAN+rVV10, with Löwdin's projections of the states", "program": "our DFT code", "known_error": "In our tests on 61 crystals, our DFT code and VASP agreed within 0.05 eV on a centre and 1 point on a share nine times in ten, but another choice of orbitals often changes a share by 10 to 60% of itself, and typically moves a centre by 0.1 eV, or by 0.3 for an early metal's d and 0.7 for a metal's p."}, "notes": ["Our DFT code projects the states on free atoms' orbitals, made orthogonal by Löwdin's method, and our own script averages over energy, so counts and shares are approximate.", "A shell's centre is the mean energy of the middle 80% of its filled states, over all its element's atoms, and its marks are the means around their 10% and 90% points. Its count includes its share of the bonds, so a formally empty shell has one too.", "Energies are from the valence-band top, and states are counted down to −12 eV. A shell may have gaps between its marks, so its centre is a mean and needn't be a level. Weight in a distant band can pull a mark far out, and the centre too.", "The shares of the highest filled and the lowest empty state are means over any states that are degenerate with them. Those within 0.3 eV can differ, since a flatter band nearby can outweigh that state.", "The rest of the states lies in shells that aren't named, such as most elements' outer s, or in no orbital, as between the atoms.", "The remaining notes are on the crystal's structure and ground state.", "In a crystal of molecules, the gap in r²SCAN+rVV10 was typically 35 to 45% narrower than by G₀W₀ in our tests."], "caution": "Some of these results are doubtful; see the notes after them.", "structure": {"cell": {"a": 5.351, "b": 8.352, "c": 11.707, "alpha": 86.88, "beta": 83.55, "gamma": 76.83}, "sites": [["C", "2i", 0.0866, 0.4298, 0.2158], ["C", "2i", 0.1225, 0.058, 0.8756], ["C", "2i", 0.1262, 0.8385, 0.1329], ["C", "2i", 0.1414, 0.004, 0.2946], ["C", "2i", 0.1637, 0.4767, 0.803], ["C", "2i", 0.1705, 0.3301, 0.6387], ["C", "2i", 0.2021, 0.462, 0.3058], ["C", "2i", 0.2174, 0.932, 0.8027], ["H", "2i", 0.1562, 0.6114, 0.4477], ["H", "2i", 0.1971, 0.5941, 0.9483], ["H", "2i", 0.205, 0.1129, 0.438], ["H", "2i", 0.2243, 0.7548, 0.6107], ["H", "2i", 0.3952, 0.4006, 0.3242], ["H", "2i", 0.4058, 0.853, 0.8121], ["H", "2i", 0.4227, 0.7995, 0.237], ["H", "2i", 0.4482, 0.7141, 0.5106], ["H", "2i", 0.4465, 0.9444, 0.3915], ["H", "2i", 0.4512, 0.4267, 0.9065], ["O", "2i", 0.2326, 0.7211, 0.0711], ["O", "2i", 0.2813, 0.222, 0.5673], ["O", "2i", 0.3087, 0.6708, 0.5531], ["N", "2i", 0.0715, 0.5808, 0.3785], ["N", "2i", 0.089, 0.8992, 0.7168], ["N", "2i", 0.2476, 0.8788, 0.222], ["N", "2i", 0.2808, 0.0284, 0.3771], ["N", "2i", 0.28, 0.5045, 0.8916], ["N", "2i", 0.2836, 0.3577, 0.7303], ["F", "2i", 0.2079, 0.317, 0.1386], ["F", "2i", 0.2608, 0.091, 0.9566]], "relaxed_in": "r²SCAN+rVV10", "starting_structure": "a measured one from the Crystallography Open Database"}, "values": {"filled_shells": {"C 2p": {"electrons_per_atom": 2.1, "centre_eV": -6.26, "lower_mark_eV": -10.0, "upper_mark_eV": -1.5}, "H 1s": {"electrons_per_atom": 0.5, "centre_eV": -7.55, "lower_mark_eV": -10.0, "upper_mark_eV": -4.9}, "O 2p": {"electrons_per_atom": 4.8, "centre_eV": -3.78, "lower_mark_eV": -7.8, "upper_mark_eV": -1.5}, "N 2p": {"electrons_per_atom": 3.8, "centre_eV": -5.37, "lower_mark_eV": -10.3, "upper_mark_eV": -1.2}, "F 2p": {"electrons_per_atom": 5.2, "centre_eV": -6.3, "lower_mark_eV": -9.4, "upper_mark_eV": -3.7}}, "shares_within_0.3_eV_of_the_valence_band_top_percent": {"C 2p": 39, "N 2p": 39, "O 2p": 13, "F 2p": 8, "the rest": 2}, "shares_within_0.3_eV_of_the_conduction_band_bottom_percent": {"C 2p": 62, "N 2p": 27, "O 2p": 3, "F 2p": 1, "the rest": 6}, "shares_of_the_highest_filled_state_percent": {"C 2p": 39, "N 2p": 33, "O 2p": 16, "F 2p": 10, "the rest": 2}, "shares_of_the_lowest_empty_state_percent": {"C 2p": 61, "N 2p": 24, "O 2p": 5, "F 2p": 1, "the rest": 8}}, "ground_state": {"method": "r²SCAN+rVV10", "program": "our DFT code", "energy_above_hull_meV_per_atom": 174, "magnetic_order": "none"}, "notes_on_the_results": {"notes": ["What a shell has below the lowest energy that is counted, as in the 2s bands of N, O and F, is left out, so its count can be short. That limit may run through a band here, so the marks and centres of N 2p may depend on it.", "The remaining notes are on the crystal's structure and ground state.", "Its volume ends 6% smaller than in the measured structure from which it began. The calculation leaves out thermal and zero-point expansion."]}, "run_times": {"this_property": ["Our DFT code, r²SCAN+rVV10 single point with density of states (58 atoms, 45 k-points, 385-point k-mesh for the density of states): 2.4 min on 16 vCPUs (AMD EPYC)."]}}